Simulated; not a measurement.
{"formula": "RbK2PtO4", "space_group": "I-4m2", "property": "electric field gradients and quadrupole couplings", "method": {"name": "r²SCAN", "program": "dft", "known_error": "In our tests on 74 crystals, none a known magnet or with a U, 83 quadrupole couplings lay typically 10% from the measured ones, but small ones can be far off, and in four salts with nearly degenerate d orbitals Fe's Mössbauer splittings were mostly 1.6 to 3 times too large."}, "notes": ["The gradients are for atoms at rest. Vzz is the tensor's principal value of largest size. A coupling is the size of eQVzz/h, for the isotope's tabulated quadrupole moment Q (Stone, IAEA, INDC(NDS)-0833, 2021). A site's number counts its element's sites in the structure's order.", "Spin–orbit coupling is left out, which can move the gradients at and beside Pt. In our tests it moved some heavy elements' by next to nothing, and Bi's in Bi₂Se₃ by over half.", "The gradients are those of the magnetic state, whose order, uneven filling of the orbitals or slight distortion can give a site a gradient or an asymmetry that the structure's symmetry forbids. Where it makes a site's atoms differ, the largest is given. An NQR line leaves out the hyperfine field of that order, which would split it.", "The remaining notes are on the crystal's structure and ground state.", "With spin–orbit coupling a gap in r²SCAN is usually too narrow, so it needn't be nearer the real one than the gap without.", "The magnetic orders were compared without spin–orbit coupling, which is strong on Pt, and can change which is lowest.", "r²SCAN can choose the wrong magnetic order, or give one to a crystal that really has none."], "caution": "The crystal's structure or ground state is in some doubt; see the notes after the results.", "values": {"sites": {"Rb": {"Vzz_1e21_V_per_m2": -1.31, "asymmetry": 0.0, "isotope": "87Rb", "quadrupole_coupling_size_MHz": 4.24, "highest_NQR_line_MHz": 2.12}, "K1": {"Vzz_1e21_V_per_m2": -0.47, "asymmetry": 0.0, "Vzz_axis": "along c", "isotope": "39K", "quadrupole_coupling_size_MHz": 0.692, "highest_NQR_line_MHz": 0.346}, "K2": {"Vzz_1e21_V_per_m2": 4.81, "asymmetry": 0.0, "Vzz_axis": "along c", "isotope": "39K", "quadrupole_coupling_size_MHz": 7.01, "highest_NQR_line_MHz": 3.51}, "Pt": {"Vzz_1e21_V_per_m2": null}, "O": {"Vzz_1e21_V_per_m2": -8.9, "asymmetry": 0.03, "isotope": "17O", "quadrupole_coupling_size_MHz": 5.51, "highest_NQR_line_MHz": 1.65}}}, "structure": {"cell": {"a": 6.392, "c": 7.218}, "sites": [["Rb", "2a", 0, 0, 0], ["K", "2b", 0, 0, 0.5], ["K", "2c", 0, 0.5, 0.25], ["Pt", "2d", 0, 0.5, 0.75], ["O", "8h", 0.2916, 0.7916, 0.25]], "relaxed_in": "r²SCAN", "starting_structure": "a calculated one from the Alexandria database"}, "ground_state": {"method": "r²SCAN", "program": "dft", "energy_above_hull_meV_per_atom": 3, "magnetic_order": "antiferromagnetic"}, "notes_on_the_results": {"notes": ["In 10²¹ V/m², Vzz comes out as +44.7 (asymmetry 0.00) at Pt. That isn't given as a value, since it's what is left of large parts that cancel, on which our codes have disagreed.", "The remaining notes are on the crystal's structure and ground state.", "Without a U, the gap in r²SCAN of a compound with moments on an open d shell can be several times too narrow."]}, "run_times": {"this_property": ["r²SCAN single point with electric field gradients (16 atoms, 128 k-points, spin-polarised): 41 s on 4 vCPUs (Intel Xeon)."]}}